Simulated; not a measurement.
{"fragment": "CH3N(CH3)CCH2", "formula": "C4H8N", "face": "NiAl(110)", "about": "Part of a network of reactions for the thermal atomic layer deposition of NiAl on itself. The slab was cut from the crystal at rev-vdW-DF2's lattice (a = 2.881 Å), and is 6.2 Å thick, with its lowest 50% of atoms held and Al and Ni outermost. In rev-vdW-DF2 it had the lowest surface energy of 8 endings of 5 low-index faces that aren't polar, each in its smallest cell, at chemical potentials midway between those of the film's equilibria with its two neighbouring solids. In rev-vdW-DF2's tests of this slab with Cl, CO and an adatom, a finer k-mesh than the energies' moved an energy of adsorption by up to 0.02 eV (1.2%), a wider cell (where the site was the same) by 0.01 eV (1.1%), and more held layers by 0.04 eV (2.9%), where the percentages are of those energies' mean size.", "method": "Plane-wave PAW DFT. rev-vdW-DF2 made the structures and vibrations, from starts that learned potentials proposed, and r²SCAN+rVV10, optB88-vdW and RPBE are single points on those structures. optB88-vdW is close kin to rev-vdW-DF2, so their agreement shows little, and RPBE has no dispersion, so it binds large fragments too weakly. A star marks what is adsorbed. Each fragment is alone in its cell on a clean face, where a film that grows is crowded and rough. Energies are electronic, with no zero-point energy unless they say so. The slab is Al32Ni32, with its lowest 32 atoms held, in a cell of 0.94 nm² by 25 Å, with a dipole correction. Its k-mesh is 2×2 shifted for structures and 3×3 for energies, which are extrapolated from a Gaussian smearing of 0.2 eV. Each energy had a search for lower electronic states. rev-vdW-DF2's also tested for a magnet, and the other methods have spin only where it found one. Free molecules and solids were relaxed in rev-vdW-DF2 too, in cells and meshes of their own, and each method has one cutoff for them and the slab. Atoms count as bonded within 1.22 times the sum of their covalent radii plus 0.1 Å, and hollows of different stacking aren't told apart. Wavenumbers are with the slab held still, so by the reduced mass the stretch of a bond to one of its atoms is too low, by up to about half where that atom is much the lighter.", "search": "The learned potential PET-MAD relaxed 112 starts, which were made by docking it at random sites. It then tried 96 changes to the lowest. Another learned potential relaxed 144 more starts. DFT relaxed 5 of the proposed structures.", "known_errors": ["Against 9 binding energies of H, O and small molecules on Ru, Rh and Ir, derived from measurements, the mean absolute error was 0.33 eV (29% of the mean size) in rev-vdW-DF2, 0.49 (43%) in r²SCAN+rVV10, 0.33 (29%) in optB88-vdW and 0.29 (25%) in RPBE. In rev-vdW-DF2, all of them were too strong. RPBE's error is mostly that of NH₃ and two alkanes, which it binds too weakly or not at all. In rev-vdW-DF2, 7 differences between them of over 0.2 eV (0.61 on average) were 25% off, and 100% had the right sign. So rev-vdW-DF2 missed our pass mark (0.2 eV and 25%, with differences under 50% off and 85% right in sign). Trends between faces are barely tested. No measured case had a halogen, a precursor or a large ligand, or was on Mo or a compound.", "A random 75 early fragments were searched again, about three times as hard and from another seed. In rev-vdW-DF2 that found a state over 0.1 eV lower (3% of a mean formation energy) in 6 of them, by at most 0.8 eV. The larger ones among them had had about 50 to 65 starts on PET-MAD, where later ones have 112."], "formation_energy_eV": {"reaction": "4 CH4(g) + NH3(g) → CH3N(CH3)CCH2* + 5.5 H2(g)", "rev-vdW-DF2": 3.86, "r²SCAN+rVV10": 4.21, "optB88-vdW": 3.8, "RPBE": 5.79, "range": "1.99 eV, 45% of their mean size (0.41 eV without RPBE)", "signs": "agree"}, "in_rev-vdW-DF2": {"bonded": "C to 1 Ni; C to 1 Al and 1 Ni; N to 1 Al", "bonds_to_the_slab_Å": {"C1–Ni(s)": [2.15], "C4–Al(s)": [2.05], "C4–Ni(s)": [2.06], "N5–Al(s)": [2.08]}, "own_bonds_Å": {"C1–C4": 1.4, "C4–N5": 1.49, "N5–C6": 1.48, "N5–C10": 1.48}, "bader_charge_e": -1.0, "bader_charges_e": {"C1": -0.17, "C4": -0.44, "N5": -1.14, "C6": 0.28, "C10": 0.28}, "work_function_eV": {"clean": 4.89, "with_it": 3.83}, "d_band_centre_of_the_bonded_atoms_when_clean_eV": -1.53, "largest_move_of_a_slab_atom_Å": 0.18, "wavenumbers_cm-1": "100 119 164 213 222 248 285 311 334 375 446 525 594 720 754 886 908 994 1058 1068 1140 1154 1201 1275 1372 1402 1411 1419 1432 1438 1448 2903 2910 2975 2982 2985 3014 3017 3066", "poses_and_their_eV_above_it_on_the_structures_mesh": [["C to 1 Ni; C to 1 Al and 1 Ni; N to 1 Al", 0.0], ["C to 1 Al and 1 Ni; N to 1 Al", 0.22], ["C to 1 Ni; C to 1 Al and 2 Ni; N to 1 Al", 0.32], ["C to 1 Ni; C to 1 Al and 1 Ni; N to 1 Ni", 0.42], ["C to 1 Al and 1 Ni; H to 1 Ni; C to 1 Ni", 0.47]], "structure_Å": "C1 0.00 0.00 2.00; H2 -0.86 -0.67 2.04; H3 -0.06 0.84 2.70; C4 1.23 -0.52 1.56; N5 2.50 0.10 2.02; C6 2.36 1.33 2.84; H7 1.79 2.09 2.28; H8 3.37 1.73 3.03; H9 1.87 1.11 3.80; C10 3.31 -0.88 2.78; H11 4.30 -0.44 2.98; H12 2.80 -1.13 3.73; H13 3.44 -1.79 2.18; Ni(s) 0.42 0.48 -0.05; Al(s) 1.37 -1.96 0.11; Al(s) 3.08 0.46 0.06"}, "run_times": ["a search for a fragment's poses with the learned potential PET-MAD (77 atoms): 557 s on 16 vCPUs (Intel Xeon).", "relaxations with a learned potential, and not DFT (77 atoms): 25 s on one shared H100.", "rev-vdW-DF2 relaxation of a slab, 6 runs (64 to 77 atoms): 23 to 155 s each on 16 vCPUs (AMD EPYC, Intel Xeon).", "rev-vdW-DF2 single point on a slab, with a search for lower electronic states, 3 runs (64 to 77 atoms): 12 to 168 s each on 16 vCPUs (AMD EPYC).", "r²SCAN+rVV10 single point on a slab, with a search for lower electronic states, 2 runs (64 to 77 atoms): 68 to 79 s each on 16 vCPUs (AMD EPYC).", "optB88-vdW single point on a slab, with a search for lower electronic states, 2 runs (64 to 77 atoms): 25 to 31 s each on 16 vCPUs (AMD EPYC).", "RPBE single point on a slab, with a search for lower electronic states, 2 runs (64 to 77 atoms): 17 to 37 s each on 16 vCPUs (AMD EPYC, Intel Xeon).", "rev-vdW-DF2 force constants of an adsorbate by finite differences in the DFT code, 3 runs (77 atoms): 222 to 301 s each on 16 vCPUs (AMD EPYC)."]}